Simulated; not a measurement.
{"formula": "CaNi2Al10", "space_group": "Cmcm", "property": "electric field gradients and quadrupole couplings", "method": {"name": "r²SCAN", "program": "our DFT code", "known_error": "In our tests on 74 crystals, 83 quadrupole couplings of various elements lay typically 10% from the measured ones, and within 25% four times in five, though small ones can be far off."}, "notes": ["The gradients are for atoms at rest. Vzz is the tensor's principal value of largest size. A coupling is the size of eQVzz/h, for the isotope's tabulated quadrupole moment Q (Stone, IAEA, INDC(NDS)-0833, 2021). A site's number counts its element's sites in the structure's order.", "The gradient at Ni is less sure than the known error says. In our repeats of gradients over 0.3 × 10²¹ V/m² that passed our other checks, our DFT code's and VASP's sizes differed by over a quarter at 17 of 48 sites of Ni and 12 of 44 of Ir, against 4% of all others."], "caution": "Some of these results are doubtful; see the notes after them.", "values": {"sites": {"Ca": {"Vzz_1e21_V_per_m2": -0.49, "asymmetry": 0.69, "isotope": "43Ca", "quadrupole_coupling_size_MHz": 0.484, "highest_NQR_line_MHz": 0.099}, "Ni": {"Vzz_1e21_V_per_m2": 0.86, "asymmetry": 0.94, "isotope": "61Ni", "quadrupole_coupling_size_MHz": 3.38, "highest_NQR_line_MHz": 1.93}, "Al1": {"Vzz_1e21_V_per_m2": -1.77, "asymmetry": 0.2, "Vzz_axis": "along b (towards a neighbouring Ni)", "isotope": "27Al", "quadrupole_coupling_size_MHz": 6.28, "highest_NQR_line_MHz": 1.87}, "Al2": {"Vzz_1e21_V_per_m2": 1.54, "asymmetry": 0.36, "Vzz_axis": "at 88° to its shortest bond (to Ni)", "isotope": "27Al", "quadrupole_coupling_size_MHz": 5.47, "highest_NQR_line_MHz": 1.6}, "Al3": {"Vzz_1e21_V_per_m2": 1.62, "asymmetry": 0.27, "Vzz_axis": "at 80° to its shortest bond (to Al)", "isotope": "27Al", "quadrupole_coupling_size_MHz": 5.75, "highest_NQR_line_MHz": 1.7}, "Al4": {"Vzz_1e21_V_per_m2": -1.03, "asymmetry": 0.92, "Vzz_axis": "towards a neighbouring Al", "isotope": "27Al", "quadrupole_coupling_size_MHz": 3.63, "highest_NQR_line_MHz": 0.974}, "Al5": {"Vzz_1e21_V_per_m2": 1.38, "asymmetry": 0.45, "Vzz_axis": "at 90° to its shortest bond (to Ni)", "isotope": "27Al", "quadrupole_coupling_size_MHz": 4.89, "highest_NQR_line_MHz": 1.41}}}, "structure": {"cell": {"a": 8.924, "b": 10.132, "c": 9.009}, "sites": [["Ca", "4c", 0, 0.1219, 0.25], ["Ni", "8d", 0.25, 0.25, 0], ["Al", "8e", 0.2243, 0, 0], ["Al", "8f", 0, 0.1614, 0.5996], ["Al", "8f", 0, 0.3811, 0.0583], ["Al", "8g", 0.1466, 0.6217, 0.25], ["Al", "8g", 0.2332, 0.3628, 0.25]], "relaxed_in": "r²SCAN", "starting_structure": "a calculated one from the Alexandria database"}, "ground_state": {"method": "r²SCAN", "program": "our DFT code", "energy_above_hull_meV_per_atom": 32, "magnetic_order": "none"}, "notes_on_the_results": {"notes": ["By Löwdin's projections, Al1's p orbital along the axis of Vzz holds 0.83 electrons, and the two across it 0.70 each on average; Al2's p orbital along the axis of Vzz holds 0.70 electrons, and the two across it 0.79 each on average; Al3's p orbital along the axis of Vzz holds 0.67 electrons, and the two across it 0.76 each on average. These counts move charge from anions to cations, so they compare only between sites with like neighbours, and to about 0.03 electron. In our tests an imbalance of under 0.2 electron followed the gradient poorly.", "At Ca and Ni, a coarser mesh of k-points may change the gradient by up to a quarter, or by 0.04 × 10²¹ V/m² where it is small.", "Where the asymmetry is near 1, Vzz's sign and axis say little."]}, "run_times": {"this_property": ["Our DFT code, r²SCAN single point with electric field gradients, 2 runs (26 atoms): 10 s (128 k-points) and 20 s (256 k-points) on 16 vCPUs (AMD EPYC).", "Our DFT code, r²SCAN single point (26 atoms, 240 k-points): 19 s on 16 vCPUs (AMD EPYC).", "Together these used 13 vCPU-minutes."]}}